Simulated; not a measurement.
{"formula": "CaLaAgTe3", "space_group": "P2_1/m", "property": "spin–orbit splittings at the band edges", "method": {"name": "r²SCAN with spin–orbit coupling", "program": "dft", "known_error": "In our tests on 11 semiconductors with no atom heavier than tellurium, r²SCAN's split-off energies were typically 5% under the measured ones (in Carrier and Wei, arXiv:cond-mat/0403409), while its gaps are usually too narrow, and its spin splittings have had only one test against measurement (Sakano et al., arXiv:1205.3005)."}, "notes": ["The bands, and so the gap, were made self-consistent with spin–orbit coupling, with no atom moved.", "The crystal has an inversion, which with time reversal keeps every level twofold, so no band's spins are split.", "Coordinates of k are in the reciprocal axes of the conventional cell.", "The remaining notes are on the crystal's structure and ground state.", "r²SCAN+rVV10 puts Cu's and Ag's filled d levels too high, so such a compound's gap is typically 0.6 to 1.1 eV too narrow, and can close.", "With spin–orbit coupling a gap in r²SCAN+rVV10 is usually too narrow, so it needn't be nearer the real one than the gap without."], "caution": "Some of these results are doubtful; see the notes after them.", "structure": {"cell": {"a": 8.74, "b": 4.39, "c": 10.256, "beta": 101.99}, "sites": [["Ag", "2e", 0.0807, 0.25, 0.0792], ["Ca", "2e", 0.2039, 0.25, 0.7716], ["La", "2e", 0.6833, 0.25, 0.6711], ["Te", "2e", 0.0602, 0.25, 0.3502], ["Te", "2e", 0.5873, 0.25, 0.3442], ["Te", "2e", 0.7359, 0.25, 0.988]], "relaxed_in": "r²SCAN+rVV10", "starting_structure": "a calculated one from the Open Quantum Materials Database"}, "values": {"r²SCAN_gap_without_the_coupling_eV": 0.92, "r²SCAN_gap_with_the_coupling_eV": 0.81, "valence_top_at": "Γ", "conduction_bottom_at": "zone-boundary point k = (0, 0, 0.5)", "valence_spin_splitting_meV": 0, "valence_spin_splitting_coefficient_α_eV_Å": 0, "conduction_spin_splitting_meV": 0, "conduction_spin_splitting_coefficient_α_eV_Å": 0}, "ground_state": {"method": "r²SCAN+rVV10", "program": "dft", "energy_above_hull_meV_per_atom": 62, "magnetic_order": "none"}, "notes_on_the_results": {"notes": ["Without the coupling, the valence edge at Γ has three levels within 453 meV. With it, the second pair of levels there lies 223 meV lower than the first, and the third 594 meV lower. The closest fit to one threefold level has a split-off energy of 353 meV. That doesn't count as a value, since levels so far apart may be unrelated, and fit by chance.", "Without the coupling, the conduction edge isn't a threefold level that lies clear of the other bands, so it gets no split-off energy."]}, "run_times": {"this_property": ["r²SCAN single point, 2 runs (12 atoms): 20 s (30 k-points) and 45 s (100 k-points) on 4 vCPUs (Intel Xeon).", "r²SCAN single point with band energies (12 atoms, 60 k-points, bands at 92 k-points): 21 s on 16 vCPUs (Intel Xeon).", "r²SCAN single point with band energies (12 atoms, 60 k-points, bands at 10 k-points): 40 s on 4 vCPUs (Intel Xeon).", "r²SCAN+SOC single point with band energies (12 atoms, 36 k-points, with a search for the band edges over many further k-points): 26 s on 16 vCPUs (Intel Xeon).", "Together these used 20 vCPU-minutes."]}}